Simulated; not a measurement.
{"formula": "ZnSnP2", "space_group": "I-42d", "property": "surface energy and band edges", "of": {"face": "(1 0 1)", "terminations": ["half a plane of P, with Zn at 0.63 Å beneath it as cut", "half a plane of P, with Zn at 0.63 Å beneath it as cut"]}, "method": {"name": "r²SCAN on a slab, with HSE06 for the band edges that are marked so", "program": "dft", "known_error": "In our tests on ten faces, ionisation energies were on average 0.4 eV off in HSE06 and 0.8 in r²SCAN, and up to 1.1 and 1.7 too low (MgO), and seven faces' affinities 0.3 and 0.4 eV off on average, and up to 0.9 and 1.2; the surface energy is untested."}, "notes": ["The band edges are the crystal's own, and leave out the face's states in the gap, which either side may hold.", "The cut leaves half of one plane on each side, and a face that ends in a whole plane can have very different values.", "The cut breaks 8.4 Zn–P (2.38 Å) and 2.8 Sn–P (2.52 Å) bonds per nm², for the two new faces together.", "The slab's two sides end in the same planes, but their atoms may lie differently, so its energy and stress are their means, and any pair of numbers has one for each.", "The slab is bare and stoichiometric. A learned potential (PET-OMat) chose its cut and starting positions, from which r²SCAN relaxed it, with its middle held. A reconstruction may have been missed.", "The values leave out spin–orbit coupling.", "The remaining notes are on the crystal's structure and ground state.", "The gap in r²SCAN is typically 20 to 30% too narrow, by our tests."], "caution": "Some of these results are doubtful; see the notes after them.", "structure": {"cell": {"a": 5.651, "c": 11.324}, "sites": [["Zn", "4a", 0, 0, 0], ["Sn", "4b", 0, 0, 0.5], ["P", "8d", 0.2283, 0.25, 0.125]], "relaxed_in": "r²SCAN", "starting_structure": "a calculated one from the Materials Project", "slab": {"atoms": 64, "thickness_A": 20.2, "surface_cell": {"a": 6.93, "b": 10.58, "gamma": 102.7}}}, "values": {"mean_surface_energy_J_per_m2": 0.9, "ionisation_energy_eV": [4.96, 4.95], "electron_affinity_eV": [3.7, 3.69], "ionisation_energy_hse06_eV": [5.16, 5.16], "electron_affinity_hse06_eV": [3.48, 3.48], "empty_surface_states_below_conduction_bottom_eV": 0.74, "mean_tensile_surface_stress_averaged_over_directions_N_per_m": 1.6, "outer_atoms_move_out_from_slab_middle_A": [{"P": -0.25}, {"P": -0.08}]}, "measured": ["Measured on ZnSnP2 (chalcopyrite, I-42d): electron affinity 4.25 eV.", "Measured on ZnSnP2 (I-42d): ionisation energy 5.2 eV."], "ground_state": {"method": "r²SCAN", "program": "dft", "energy_above_hull_meV_per_atom": 0, "magnetic_order": "none"}, "notes_on_the_results": {"notes": ["Relaxing forms new P–P bonds of 2.25 Å.", "It moves P atoms by up to 1.2 Å, so the values are of a face that has rearranged, and may no longer end as it was cut.", "Another cut of this face gives 0.94 J/m², as the mean of its two sides.", "Another cut of this face, which the learned potential puts about as low or lower, wasn't calculated to the end or failed a check."]}, "run_times": {"this_property": ["The learned potential PET-OMat, screening and relaxations of candidate slabs, 4 runs (at most 128 atoms): from 37 s (1 face) to 5.4 min (13 faces) on 16 vCPUs (AMD EPYC), summing to 8.3 min.", "r²SCAN relaxation in a fixed cell, 9 runs (cell with vacuum): from 29 s (24 atoms, 9 k-points, 4 steps) to 27 min (64 atoms, 24 k-points, 8 steps) on 16 vCPUs, summing to 70 min.", "r²SCAN single point, 5 runs: from 16 s (8 atoms, 63 k-points) to 78 s (16 atoms, 90 k-points) on 4 vCPUs (Intel Xeon), summing to 4.3 min.", "r²SCAN single point, 18 runs: from 21 s (48 atoms, 6 k-points, cell with vacuum) to 17 min (64 atoms, 48 k-points, cell with vacuum) on 16 vCPUs, summing to 56 min.", "r²SCAN single point with band energies, 3 runs (cell with vacuum): from 73 s (40 atoms, 9 k-points, bands at 20 k-points) to 5.7 min (64 atoms, 15 k-points, bands at 17 k-points) on 16 vCPUs (AMD EPYC), summing to 11 min.", "r²SCAN single point with band energies (8 atoms, 75 k-points, bands at 1 k-point): 11 s on 4 vCPUs (Intel Xeon).", "HSE06 single point with band energies (8 atoms, 75 k-points, bands at 2 k-points): 34 s on 16 vCPUs (AMD EPYC).", "HSE06 single point, 4 runs (cell with vacuum): from 4.5 min (24 atoms, 4 k-points) to 31 min (48 atoms, 6 k-points) on 16 vCPUs, summing to 77 min.", "Together these used 60 vCPU-hours.", "These runs were for 5 cuts of its faces together."]}}